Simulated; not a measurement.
{"material": "amorphous SiO₂/largely crystalline HfO₂ with an oxide layer of Ge, at 3.6×10¹⁴ cations/cm²", "family": "thinner and thicker dipole layers between amorphous silica and largely crystalline hafnia", "design": {"dopant": "Ge", "codopant": null, "share": 50, "cations": 4}, "added_cations_1e14_per_cm2": {"Ge": 3.63}, "method": "Learned potentials made this structure. NEP89 quenched the two films, and PET-MAD relaxed them, and then, with every mass set to 25 u, melted the middle of the stack at 5000 K, held it at 3200 K for 4.5 ps, cooled it to 1400 K in 9 ps and then to 100 K, and relaxed it. r²SCAN at 500 eV (PAW, Γ point, dipole correction) then relaxed it for up to 12 steps, towards 0.12 eV/Å. Atoms tagged 0 stayed where the potentials put them, and those tagged 2 moved as one body. The undoped stacks' and crystalline oxides' values were calculated beforehand in the DFT code, with the same PAW files. A threshold shift is the vacuum step of a blank, which is the same stack with a layer of HfO₂, less this stack's. The blank's layer has as many cations as this one. What HSE06 adds to the blank is taken from a blank with eight. No cell was tested for whether bonds still join the silica to the hafnia.", "check_against_measurements": "At this dose the method failed its check. With La, Al and Y, mean shifts from the blank were 0.165 V off, where predicting no shift gives 0.166, though the three came out in the measured order. From the stack with no layer, which wasn't the check's zero, they were 0.05 V off. The measured values were interpolated or scaled from other doses, and the other elements and quantities are unchecked at this one. No measured shift was compared for Ge.", "limits": "There is no silicon channel, gate metal or fixed charge, and the layer was put at the interface by hand. The potentials have no explicit long-range electrostatics. PET-MAD's energies favour large dipoles more than r²SCAN's do, so it probably exaggerates differences between layers. The slab's free faces can set its gap. The melt's height is fixed by an assumed volume for each oxide, which the added thickness mostly repeats.", "note": "This is one small glass. Its step scatters from glass to glass by 0.6 to 1.2 V, depending on the layer, so only the mean of many is a prediction. A state's shares are as the DFT code divides it among the atoms, and another division would give other shares.", "zero_of_the_shifts": "The blank only adds HfO₂ to HfO₂, which should shift nothing, yet its vacuum step lies 0.21 ± 0.05 V from that of the stack with no layer, for an unknown cause. So the zero of these shifts is unsure by about that much, and those from the blank were mostly more negative than the measured ones.", "threshold_shift_of_all_cells_V": {"mean": 0.013, "standard_error": 0.075, "cells": 125, "mean_from_the_stack_with_no_layer": 0.232}, "r2SCAN": {"vacuum_step_hafnia_less_silica_eV": -1.177, "slab_gap_eV": 3.707, "highest_filled_state_shares": {"Si": 0.0, "O": 0.96, "Hf": 0.04, "Ge": 0.0}, "lowest_empty_state_shares": {"Si": 0.02, "O": 0.55, "Hf": 0.14, "Ge": 0.29}, "threshold_shift_V": -0.144, "largest_force_left_eV_per_angstrom": 0.047, "dopants": {"Ge": {"effective_coordination_number": 3.95, "oxygen_bond_angstrom": 1.758, "share_of_its_oxygens_on_Si": 0.27, "share_of_its_oxygens_on_Hf": 0.73}}, "Si_O_Si_bridges": 42, "oxygens_on_one_Si": 12, "O_O_bonds": 0}, "structure_from_the_learned_potentials": {"cell_angstrom": [10.5, 10.5, 28.0], "elements": "Si Si O O O O Si Si O Si Si Si O O Si O O O O O Si Si Si O Si Si O O Si Si O Si O O O O O Si Si O O O O O O O O O O O Si O Si O O O Si O O O Si O O O O O O O O Si Si O O O O O Hf Hf Hf O O O Hf O O O O O Hf O Hf O Hf O O O O Hf O O Hf O Hf Hf Hf O O Hf Hf O Hf O O O O O Hf O O O O O Hf Hf Hf O Hf O Hf O O O O O O Hf O O O O O Hf O Hf Ge O O O Ge Ge O Ge O O O O", "tags": "111011101000100000101010100111110001000011100110010010100101111001100101112111111212122221212121122212221112112222121112212121122211112222221121111111111111", "positions_angstrom": [[3.886, 10.4, 12.169], [8.079, 1.111, 9.366], [1.735, 5.686, 9.682], [2.651, 1.291, 7.375], [5.351, 9.823, 11.715], [7.272, 6.687, 15.178], [6.225, 8.418, 11.665], [8.625, 1.405, 6.265], [9.436, 7.45, 13.483], [2.862, 2.906, 7.305], [1.826, 6.92, 8.658], [10.411, 3.842, 6.216], [5.308, 7.085, 11.741], [6.499, 3.457, 7.538], [7.624, 4.631, 7.583], [4.256, 3.054, 6.384], [7.015, 5.874, 6.759], [8.949, 10.359, 5.843], [7.251, 8.188, 10.422], [7.37, 8.236, 5.717], [0.192, 0.434, 11.119], [3.783, 0.12, 7.412], [2.749, 4.488, 10.038], [3.461, 9.398, 6.381], [8.839, 6.467, 14.655], [7.291, 8.768, 8.923], [8.755, 1.414, 7.908], [9.144, 2.276, 14.057], [9.23, 1.084, 15.167], [7.548, 3.967, 10.503], [7.051, 8.489, 13.034], [5.024, 5.488, 11.75], [2.096, 7.242, 5.512], [6.136, 8.044, 8.033], [7.091, 1.838, 5.779], [7.11, 9.748, 18.854], [9.135, 4.276, 7.128], [0.604, 6.722, 5.999], [6.324, 7.329, 6.569], [3.176, 3.6, 8.764], [3.511, 1.452, 11.766], [0.017, 9.565, 12.01], [7.323, 2.441, 9.941], [7.843, 4.937, 9.146], [9.776, 2.42, 5.633], [7.205, 4.152, 16.793], [1.604, 8.329, 9.375], [1.421, 3.504, 6.798], [3.222, 7.095, 7.835], [8.606, 3.719, 11.776], [3.409, 7.758, 6.357], [8.639, 8.682, 7.964], [8.46, 3.609, 13.404], [4.869, 7.239, 5.848], [2.905, 9.401, 11.352], [10.0, 7.893, 5.734], [8.78, 8.806, 6.315], [1.27, 0.274, 9.902], [7.026, 10.352, 9.171], [6.353, 4.654, 11.344], [2.226, 2.379, 12.251], [4.302, 4.995, 13.12], [2.096, 3.598, 11.2], [5.224, 0.85, 7.188], [3.758, 9.966, 8.873], [0.829, 1.538, 12.136], [4.071, 5.236, 10.495], [0.204, 5.249, 5.379], [0.657, 6.54, 7.616], [2.431, 9.634, 9.824], [5.748, 2.313, 6.666], [9.259, 0.777, 10.449], [7.216, 2.386, 19.035], [5.972, 8.077, 16.873], [8.076, 2.461, 22.616], [6.897, 3.468, 13.903], [8.301, 4.087, 18.642], [3.369, 4.25, 18.717], [2.87, 7.721, 18.581], [2.68, 3.95, 16.853], [5.078, 0.519, 17.403], [2.826, 5.966, 22.61], [0.468, 5.863, 17.091], [0.017, 2.464, 22.559], [0.243, 1.093, 15.848], [8.078, 5.96, 22.611], [2.819, 9.465, 22.613], [10.471, 7.717, 20.602], [9.222, 7.713, 22.189], [1.158, 8.886, 14.715], [6.635, 9.461, 21.089], [9.889, 10.065, 17.875], [9.223, 0.71, 22.191], [1.348, 7.753, 17.262], [7.748, 4.208, 20.799], [3.541, 10.4, 13.75], [9.59, 5.52, 18.371], [3.969, 0.712, 22.189], [5.221, 0.711, 20.604], [7.751, 0.709, 20.803], [4.174, 0.57, 15.508], [5.222, 7.71, 20.602], [3.969, 7.714, 22.186], [3.972, 4.213, 22.19], [8.445, 0.858, 18.333], [4.267, 6.137, 18.069], [4.752, 2.514, 15.301], [1.386, 5.966, 21.083], [6.111, 6.062, 17.163], [9.147, 10.104, 14.475], [6.636, 5.96, 21.088], [7.75, 7.712, 20.801], [5.221, 4.211, 20.606], [10.473, 0.712, 20.603], [1.872, 9.622, 18.895], [0.018, 5.965, 22.556], [3.291, 4.464, 14.762], [4.267, 9.243, 18.89], [4.397, 2.617, 18.71], [2.499, 7.716, 20.795], [2.501, 0.715, 20.797], [9.693, 2.539, 18.202], [6.635, 2.458, 21.089], [6.024, 8.303, 14.665], [1.383, 9.466, 21.084], [2.222, 6.185, 15.194], [3.513, 0.88, 18.819], [0.014, 9.466, 22.558], [1.386, 2.464, 21.086], [2.824, 2.465, 22.615], [2.491, 0.932, 16.956], [8.12, 1.181, 16.357], [0.239, 4.12, 16.185], [5.862, 10.166, 15.143], [5.26, 9.461, 22.556], [9.223, 4.209, 22.186], [5.266, 2.461, 22.563], [5.268, 5.965, 22.562], [8.071, 9.461, 22.621], [2.5, 4.214, 20.799], [1.863, 5.887, 18.946], [0.95, 2.59, 17.105], [10.472, 4.21, 20.6], [1.056, 9.78, 16.971], [5.703, 9.461, 17.911], [3.231, 9.015, 16.321], [1.872, 2.518, 18.979], [9.014, 4.977, 14.054], [2.681, 7.892, 15.041], [10.193, 8.999, 13.612], [9.719, 6.815, 15.934], [6.172, 3.55, 15.468], [4.206, 7.719, 14.205], [5.091, 4.982, 15.72], [2.382, 2.983, 13.762], [6.887, 5.678, 18.902]]}, "structure_after_r2SCAN": {"cell_angstrom": [10.5, 10.5, 28.0], "elements": "Si Si O O O O Si Si O Si Si Si O O Si O O O O O Si Si Si O Si Si O O Si Si O Si O O O O O Si Si O O O O O O O O O O O Si O Si O O O Si O O O Si O O O O O O O O Si Si O O O O O Hf Hf Hf O O O Hf O O O O O Hf O Hf O Hf O O O O Hf O O Hf O Hf Hf Hf O O Hf Hf O Hf O O O O O Hf O O O O O Hf Hf Hf O Hf O Hf O O O O O O Hf O O O O O Hf O Hf Ge O O O Ge Ge O Ge O O O O", "tags": "111011101000100000101010100111110001000011100110010010100101111001100101112111111212122221212121122212221112112222121112212121122211112222221121111111111111", "positions_angstrom": [[4.03, 10.376, 12.09], [8.111, 1.094, 9.372], [1.82, 5.707, 9.71], [2.651, 1.291, 7.375], [5.485, 9.781, 11.643], [7.691, 6.727, 15.052], [6.372, 8.392, 11.607], [8.625, 1.405, 6.265], [9.79, 7.45, 13.342], [2.862, 2.906, 7.305], [1.826, 6.92, 8.658], [10.411, 3.842, 6.216], [5.442, 7.081, 11.663], [6.499, 3.457, 7.538], [7.624, 4.631, 7.583], [4.256, 3.054, 6.384], [7.015, 5.874, 6.759], [8.949, 10.359, 5.843], [7.382, 8.134, 10.37], [7.37, 8.236, 5.717], [0.294, 0.49, 11.068], [3.783, 0.12, 7.412], [2.859, 4.521, 10.036], [3.461, 9.398, 6.381], [9.236, 6.448, 14.511], [7.291, 8.768, 8.923], [8.755, 1.414, 7.908], [9.474, 2.258, 13.919], [9.621, 1.095, 15.056], [7.657, 3.947, 10.482], [7.336, 8.48, 12.878], [5.174, 5.492, 11.665], [2.096, 7.242, 5.512], [6.136, 8.044, 8.033], [7.091, 1.838, 5.779], [7.603, 9.844, 18.704], [9.135, 4.276, 7.128], [0.604, 6.722, 5.999], [6.324, 7.329, 6.569], [3.176, 3.6, 8.764], [3.654, 1.418, 11.665], [0.196, 9.603, 11.922], [7.365, 2.424, 9.952], [7.843, 4.937, 9.146], [9.776, 2.42, 5.633], [7.616, 4.223, 16.613], [1.603, 8.33, 9.381], [1.421, 3.504, 6.798], [3.222, 7.095, 7.835], [8.83, 3.72, 11.644], [3.409, 7.758, 6.357], [8.639, 8.682, 7.964], [8.785, 3.593, 13.275], [4.869, 7.239, 5.848], [2.993, 9.38, 11.333], [10.0, 7.893, 5.734], [8.78, 8.806, 6.315], [1.354, 0.308, 9.848], [7.026, 10.352, 9.171], [6.504, 4.629, 11.371], [2.415, 2.367, 12.219], [4.463, 5.011, 13.033], [2.288, 3.655, 11.255], [5.224, 0.85, 7.188], [3.758, 9.966, 8.873], [0.981, 1.583, 12.068], [4.237, 5.234, 10.394], [0.204, 5.249, 5.379], [0.657, 6.54, 7.616], [2.459, 9.62, 9.822], [5.748, 2.313, 6.666], [9.332, 0.788, 10.427], [7.726, 2.477, 18.864], [6.486, 8.198, 16.734], [8.689, 2.561, 22.434], [7.233, 3.469, 13.78], [8.766, 4.173, 18.427], [3.913, 4.353, 18.571], [3.351, 7.826, 18.359], [3.159, 4.032, 16.761], [5.538, 0.575, 17.19], [3.439, 6.065, 22.428], [1.014, 5.904, 16.852], [0.631, 2.564, 22.377], [0.65, 1.136, 15.692], [8.691, 6.059, 22.429], [3.432, 9.564, 22.432], [11.085, 7.816, 20.42], [9.836, 7.812, 22.007], [1.547, 8.895, 14.574], [7.249, 9.56, 20.907], [10.351, 10.105, 17.77], [9.836, 0.81, 22.009], [1.717, 7.834, 17.154], [8.362, 4.307, 20.617], [3.758, 10.401, 13.684], [10.211, 5.428, 18.161], [4.583, 0.812, 22.007], [5.835, 0.811, 20.422], [8.364, 0.808, 20.621], [4.571, 0.668, 15.329], [5.836, 7.81, 20.42], [4.583, 7.813, 22.004], [4.585, 4.313, 22.009], [8.959, 0.932, 18.222], [4.793, 6.25, 17.919], [5.09, 2.616, 15.164], [1.999, 6.065, 20.901], [6.592, 6.16, 16.981], [9.516, 10.076, 14.443], [7.249, 6.059, 20.906], [8.363, 7.812, 20.619], [5.835, 4.311, 20.424], [11.086, 0.812, 20.421], [2.374, 9.728, 18.713], [0.632, 6.064, 22.374], [3.58, 4.432, 14.697], [4.754, 9.341, 18.761], [4.922, 2.704, 18.524], [3.113, 7.816, 20.613], [3.114, 0.815, 20.616], [10.183, 2.61, 17.994], [7.248, 2.558, 20.907], [6.439, 8.397, 14.574], [1.996, 9.565, 20.902], [2.641, 6.259, 15.125], [3.998, 0.984, 18.624], [0.627, 9.565, 22.376], [2.0, 2.564, 20.904], [3.438, 2.564, 22.433], [2.938, 1.004, 16.766], [8.542, 1.202, 16.264], [0.87, 4.154, 15.864], [6.235, 10.285, 14.868], [5.874, 9.56, 22.374], [9.836, 4.309, 22.004], [5.88, 2.56, 22.381], [5.882, 6.064, 22.38], [8.684, 9.561, 22.44], [3.114, 4.314, 20.617], [2.417, 5.981, 18.765], [1.416, 2.643, 16.929], [11.086, 4.31, 20.419], [1.483, 9.842, 16.83], [6.182, 9.561, 17.788], [3.654, 9.0, 16.252], [2.402, 2.586, 18.803], [9.371, 4.956, 13.91], [3.101, 7.952, 14.903], [10.541, 8.994, 13.526], [10.157, 6.779, 15.765], [6.518, 3.652, 15.327], [4.638, 7.792, 14.104], [5.466, 5.076, 15.572], [2.682, 2.888, 13.743], [7.469, 5.81, 18.685]]}, "run_times": ["melt and quench of 2 cells with the learned potential PET-MAD, 64 runs (156 atoms): 2,518 to 5,607 s each on 4 vCPUs (AMD EPYC, Intel Xeon).", "r²SCAN relaxation, 128 runs (156 atoms): 89 to 1,239 s each on 16 vCPUs (AMD EPYC, Intel Xeon).", "HSE06 single point, 3 runs (156 atoms): 444 to 1,556 s each on 16 vCPUs (AMD EPYC, Intel Xeon)."]}